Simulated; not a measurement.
{"formula": "Sr2EuNbO6", "space_group": "P2_1/c", "property": "magnetic ground state among collinear orders", "method": {"name": "r²SCAN", "program": "dft", "known_error": "On compounds whose moments are Eu's in our tests, it told rightly whether a magnet has a net moment or is an antiferromagnet in 40 of 65, gave a net moment to 25 of the 51 antiferromagnets, and gave moments to all 6 that have no magnetic order. Its competing phases and elements may have used any of our builds. Put on one zero, their energies agreed within 0.13 meV per atom in nine of ten, but about one magnetic run in fifty ended in another state."}, "notes": ["The moments are spins alone, and a site's is that within a sphere whose radius is about 0.4 of its atom's shortest bond.", "r²SCAN puts Eu's filled 4f levels too high, which narrows the gap of a compound of divalent Eu or closes it, and its volume can be 5% too small. It also binds trivalent Eu too weakly, by about 0.6 eV for each Eu atom beyond its usual error, in our test against measurement.", "Beside the open 4f shell of trivalent Ce, Eu or Yb, the gap in r²SCAN usually opens at the 4f levels, and was 4 to 8 times too narrow in our tests on five oxides."], "caution": "Some of these results are doubtful; see the notes after them.", "structure": {"cell": {"a": 5.849, "b": 5.944, "c": 10.121, "beta": 124.96}, "sites": [["Sr", "4e", 0.2595, 0.041, 0.7491], ["Eu", "2a", 0, 0, 0], ["Nb", "2d", 0.5, 0, 0.5], ["O", "4e", 0.1793, 0.0329, 0.2686], ["O", "4e", 0.271, 0.6932, 0.0436], ["O", "4e", 0.3639, 0.2271, 0.0526]], "relaxed_in": "r²SCAN", "starting_structure": "a guess, made by putting other elements into another crystal's structure, and relaxing or resizing it with learned potentials"}, "values": {"magnetic_order": "ferromagnetic", "kind_of_order_is_decided_in_this_method": false, "net_moment_μB_per_formula_unit": 6.0, "magnetisation_T": 0.48, "site_moments_μB": {"Eu": 5.92}, "list_of_orders": [{"order": "parallel spins", "energy_meV_per_magnetic_atom": 0}, {"order": "spins opposed in all of the Eu–Eu pairs at 5.85 Å, half at 5.87 Å and all at 5.94 Å", "energy_meV_per_magnetic_atom": 0.7}, {"order": "spins opposed in none of the Eu–Eu pairs at 5.85 Å, half at 5.87 Å and none at 5.94 Å", "energy_meV_per_magnetic_atom": 0.7}, {"order": "spins opposed in none of the Eu–Eu pairs at 5.85 Å, all at 5.87 Å and none at 5.94 Å", "energy_meV_per_magnetic_atom": 0.7}]}, "ground_state": {"method": "r²SCAN", "program": "dft", "energy_above_hull_meV_per_atom": 0}, "notes_on_the_results": {"notes": ["By their coarse meshes of k-points, the list's energies can be several meV off.", "The lowest orders that were compared lie within 1 meV per magnetic atom of each other, so in this method the crystal would order only below about 10 K, if at all, unless other pairs of spins couple more strongly.", "Learned potentials relaxed some other structures of this formula and put them higher, and DFT didn't calculate them, so one may still be lower.", "Its Eu has a moment of about 6 μB, which marks it as trivalent, or nearly so. The real trivalent ion has no moment in its ground state, since its orbital moment, which is left out here, cancels its spin. r²SCAN also puts its one empty majority-spin 4f level at or just above the Fermi level, which closes any real gap or makes it far too narrow.", "The magnetic order is undecided, since the lowest states are too close to rank with confidence. One of them has opposed spins and no net moment, and the values are for another.", "This is the lowest state found from eight collinear starts. The list's distances and energies, per Eu, are from rougher runs with fewer k-points, on the structure relaxed from parallel spins. The gap depends on the order: in r²SCAN and on the same k-points, another state, with opposed spins and no net moment, has a gap that is 0.10 eV wider. In the rougher runs, an opposed order at +1.3 meV per Eu has a gap in r²SCAN that is 0.17 eV wider than parallel spins'. The list leaves out further states, from +0.9 up."]}}